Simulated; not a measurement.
{"formula": "YRhGe3", "space_group": "Pmn2_1", "property": "relaxed structure and formation energy", "method": {"name": "r²SCAN", "program": "dft", "known_error": "On alloys and other crystals with few anions or none in our tests, it missed measured formation enthalpies by 0.05 eV per atom and volumes by 1.5% on average. Its competing phases and elements may have used any of our builds. Put on one zero, their energies agreed within 0.13 meV per atom in nine of ten, but about one magnetic run in fifty ended in another state."}, "notes": ["A learned potential took the relaxation's first steps, and DFT finished it. No distortion of lower symmetry was looked for, except any that an order of spins or orbitals brings, so the crystal may be unstable against one.", "The hull is built from a list of measured and predicted phases of these elements, in the same method. Most of those were relaxed by a learned potential and then loosely by DFT, which in a few left the potential's cell as it was.", "In our tests the cohesive energies of 22 transition metals missed by 0.4 eV per atom on average, and a compound carries its elements' errors in proportion.", "The states at the Fermi level are averaged over about 0.1 eV.", "A label such as Ge1 counts that element's sites, in the structure's order.", "The formation energy is relative to hcp Y (ferromagnetic in r²SCAN, unlike the real metal; the moments lower that metal by about 40 meV per Y atom), fcc Rh and diamond Ge."], "structure": {"cell": {"a": 5.956, "b": 5.615, "c": 5.766}, "sites": [["Y", "2a", 0, 0.1445, 0], ["Rh", "2a", 0, 0.6159, 0.2635], ["Ge", "2a", 0, 0.9109, 0.5569], ["Ge", "4b", 0.2324, 0.3174, 0.4593]], "relaxed_in": "r²SCAN", "before_relaxation": {"source": "a calculated one from the Alexandria database", "space_group": "Pmn2_1", "cell": {"a": 5.986, "b": 5.63, "c": 5.826}, "sites": [["Y", "2a", 0, 0.1482, 0], ["Rh", "2a", 0, 0.6191, 0.2653], ["Ge", "2a", 0, 0.9051, 0.5671], ["Ge", "4b", 0.2351, 0.3169, 0.4568]]}}, "values": {"formation_energy_eV_per_atom": -0.617, "energy_above_hull_meV_per_atom": 99, "cohesive_energy_eV_per_atom": 4.86, "band_gap_eV": 0.0, "states_at_fermi_level_per_eV_per_atom": 0.25, "unenhanced_sommerfeld_coefficient_mJ_per_K2_per_mol_of_atoms": 0.58, "density_g_per_cm3": 7.06, "volume_Å3_per_atom": 19.28, "magnetic_order": "none", "dimensions_of_bonding": 3, "is_polar": true, "nearest_neighbours_Å": {"Rh–Ge": 2.37, "Y–Ge": 2.87}, "neighbours": {"Y": "12 Ge at 2.87 to 3.55 Å and 4 Rh (1 at 3.05, 1 at 3.33 and 2 at 3.54 Å)", "Rh": "5 Ge (1 at 2.37, 2 at 2.40 and 2 at 2.45 Å) and 2 Y at 3.05 and 3.33 Å", "Ge1": "1 Rh at 2.37 Å, 2 Ge at 2.73 Å and 4 Y (1 at 2.87, 2 at 3.01 and 1 at 3.47 Å) [2 more Ge at 3.09 Å]", "Ge2": "2 Rh at 2.40 and 2.45 Å (127° apart), 3 Ge (1 at 2.73, 1 at 2.77 and 1 at 3.09 Å) and 4 Y at 3.05 to 3.55 Å [3 more Ge at 3.19 to 3.54 Å]"}, "lowest_mixture_of_other_formulas": [{"formula": "YRhGe2", "space_group": "Immm", "share_of_atoms": 0.8, "formation_energy_eV_per_atom": -0.895, "structure_is_by_analogy": true}, {"formula": "Ge", "share_of_atoms": 0.2}], "energy_above_that_mixture_meV_per_atom": 99}, "notes_on_the_results": {"notes": ["Another structure of this formula, one built by analogy with a form of CeRhGe₃, in space group I4mm, lies 34 meV per atom below the crystal. That structure has a formation energy of −0.652 eV per atom and 18.9 Å³ per atom, and is listed with 5 atoms in its primitive cell. On its own mesh of k-points, that structure's gap is zero in r²SCAN.", "No lower state came from starting with parallel spins.", "It has no gap, as the valence and conduction bands overlap, by at least 0.41 eV."]}, "run_times": {"relaxation_and_ground_state": ["The learned potential PET-MAD, first guess at the structure, which DFT may not use (10 atoms): 7 s on 4 vCPUs (AMD EPYC).", "r²SCAN single point, 5 runs (10 atoms): from 23 s (180 k-points, light settings) to 55 s (432 k-points) on 4 vCPUs (Intel Xeon), summing to 3.2 min.", "r²SCAN relaxation (10 atoms, 200 k-points, 5 steps): 26 s on 16 vCPUs (Intel Xeon).", "r²SCAN single point with band energies, 2 runs (10 atoms, 250 k-points): 27 s (bands at 189 k-points) and 44 s (bands at 663 k-points) on 16 vCPUs (Intel Xeon).", "r²SCAN single point with band energies, 2 runs (10 atoms, 250 k-points): 43 s (bands at 17 k-points) and 44 s (bands at 24 k-points) on 4 vCPUs (Intel Xeon).", "Together these used 45 vCPU-minutes."]}}